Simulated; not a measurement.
{"formula": "WP3O9", "space_group": "Cc", "property": "lattice thermal conductivity", "of": {"temperature_K": 600}, "method": {"name": "the phonons' Boltzmann equation with three-phonon, four-phonon and isotope scattering but none by spins, and wave-like tunnelling between branches, on forces from r²SCAN+U", "program": "The DFT code, phono3py 4.13 and FourPhonon 1.3, with our own scripts for the force constants", "known_error": "In our tests near 300 K, some in PBEsol, crystals that were too anharmonic for this method or had imaginary modes came out at 0.3 to 4 times the measured value."}, "notes": ["The crystal is taken as perfectly ordered, and any mixing of its elements on one kind of site, as in a solid solution, would usually lower the conductivity, and greatly if their masses differ widely.", "The forces are those of the ferromagnetic state that was calculated, at 0 K. Heat that the spins carry is left out, and so is their scattering of phonons. That scattering would lower the lattice's part, above all where the spins are disordered. In our test at 300 K, MnF₂, MnO and MnTe, and NiO and Fe₂O₃ with a U, came out at 0.7 to 1.4 times their measured conductivities, but Cr₂O₃ at 3.4 times.", "An element's sites are numbered in the order in which the structure lists them.", "Wavevectors q are in the reciprocal axes of the conventional cell.", "The values leave out spin–orbit coupling.", "The remaining notes are on the crystal's structure and ground state.", "The gap in r²SCAN+U may be too narrow, but a U on Mo or W can also open a gap in a crystal that is really a metal.", "The magnetic orders were compared without spin–orbit coupling, which is strong on W, and can change which is lowest.", "r²SCAN+U can choose the wrong magnetic order, or give one to a crystal that really has none."], "caution": "Some of these results are doubtful; see the notes after them.", "structure": {"cell": {"a": 13.586, "b": 6.64, "c": 9.646, "beta": 127.06}, "sites": [["W", "4a", 0, 0.2383, 0], ["P", "4a", 0.1435, 0.1034, 0.8269], ["P", "4a", 0.2435, 0.4339, 0.7337], ["P", "4a", 0.3557, 0.0871, 0.6724], ["O", "4a", 0.0376, 0.1195, 0.8344], ["O", "4a", 0.1278, 0.0353, 0.1939], ["O", "4a", 0.1551, 0.4217, 0.0962], ["O", "4a", 0.1728, 0.3214, 0.795], ["O", "4a", 0.2678, 0.0561, 0.0116], ["O", "4a", 0.2663, 0.2692, 0.6355], ["O", "4a", 0.361, 0.4888, 0.3925], ["O", "4a", 0.3913, 0.0194, 0.3322], ["O", "4a", 0.457, 0.1587, 0.6669]], "relaxed_in": "r²SCAN+U (U = 3 eV on W)", "starting_structure": "a calculated one from the Alexandria database"}, "values": {"conductivity_W_per_m_K": null}, "ground_state": {"method": "r²SCAN+U", "program": "dft", "energy_above_hull_meV_per_atom": 0, "magnetic_order": "ferromagnetic", "kind_of_order_is_decided_in_this_method": false}, "notes_on_the_results": {"notes": ["The conductivity isn't settled, since the calculation gives its phonons a mean width of 17.1% of their frequencies, counting none as over 100%, which is too wide for the method, whose limit is 8%. That width may be the method's error, since the crystal has stiff bonds, with phonons up to 1331 cm⁻¹, and where such bonds swing, as in a molecular ion, this method can overstate four-phonon scattering. Without four-phonon scattering, whose calculated rates are unsure once they are so high, the mean width would be 6.6%. The fitted force constants give no imaginary phonon.", "The solution itself came to 0.98 W/(m K), as a mean over directions. That and the figures below may be far off, and count as no values. In our tests, crystals that were too anharmonic mostly came out at 0.4 to 0.9 times their measured conductivities, but CuI at 4 times. The force constants were fitted to the forces in 142 randomly displaced supercells, with Born charges found by perturbation theory with PBEsol+U, on the crystal as relaxed in that, with a U of 6.2 eV on W.", "By direction, the solution came to 0.99 W/(m K) along a, 0.94 along b and 1.08 along c, and its principal values are 0.93, 0.94 and 1.08. The lowest lies 3° from the normal to b and c.", "The heat capacity is 2.61 MJ/(m³ K). In displacements as large as classical thermal motion's, the cubic forces are 18% of the harmonic ones. The strongest bonds set that figure, which says little of a loosely held atom. Over all the modes, most of which carry little heat, the phonons' widths are on average 17.1% of their frequencies, and would be 6.6% without four-phonon scattering. Four-phonon collisions make 50% of the scattering of those that carry the heat.", "Half of the heat is carried by phonons below 44 cm⁻¹, and nine tenths below 681, in a spectrum that reaches 1331 and whose widest gap runs from 778 to 955. Half is carried by free paths of over 0.85 nm, in modes that hold 0.55% of the heat capacity. Half is carried by phonons that are faster than 2.2 km/s, and half by those that live longer than 0.43 ps. These medians follow whichever modes still carry the heat, so more scattering can raise them.", "By frequency, in steps of 100 cm⁻¹ from zero, the shares of the heat are 63, 8, 4, 4, 7, 2, 2, 3, 0 and 2%, with 5% above 1000. By branch, counted from the lowest at each wavevector, the first 6 carry 18, 23, 15, 2, 2 and 2%, and the other 72 together 38%.", "These are the 8 modes with the largest shares of the heat on this mesh of 210 wavevectors, each with its number of equivalent wavevectors, its frequency, speed and lifetime, and their joint share: branch 2 at q = (1/3, 0, −1/5), ×2, 26 cm⁻¹, 3.1 km/s, 6.2 ps, 6.8%; branch 3 at q = (0, 0, 1/5), ×2, 32 cm⁻¹, 3.7 km/s, 3.2 ps, 4.9%; branch 2 at q = (0, 1/7, 0), ×2, 25 cm⁻¹, 3.3 km/s, 4.2 ps, 4.3%; branch 1 at q = (1/3, 0, −1/5), ×2, 21 cm⁻¹, 2.4 km/s, 5.2 ps, 3.4%; branch 3 at q = (1/3, 0, −1/5), ×2, 44 cm⁻¹, 4.8 km/s, 1.2 ps, 3.0%; branch 1 at q = (0, 1/7, 0), ×2, 20 cm⁻¹, 2.8 km/s, 4.1 ps, 2.9%; branch 3 at q = (0, 1/7, 0), ×2, 36 cm⁻¹, 4.2 km/s, 1.7 ps, 2.8%; branch 2 at q = (0, 0, 1/5), ×2, 24 cm⁻¹, 3.2 km/s, 2.0 ps, 2.3%. The modes nearest Γ also stand for the longer waves that the mesh misses, so their shares, and those of the lowest frequencies, depend on the mesh. The four-phonon rates are sampled at random, so the lifetime and share of a mode that is scattered mostly that way can be far off.", "It would be 34% higher without four-phonon scattering, the same with one isotope of each element, and the same by relaxation times, which treat every collision as resisting the flow. Tunnelling between modes gives 80% of it, or 0.79 W/(m K), which is left out of the shares of the heat above. Our own correction for the longest sound waves, which phono3py's mesh samples poorly, gives 4% of the conductivity. In grains of 100 nm, whose walls scatter every phonon, it is 0.97 W/(m K), or 99% as much. That includes 0.79 W/(m K) of tunnelling, which was calculated again with the walls' scattering added to the modes' widths. Of the heat in those grains, tunnelling aside, half is carried below 50 cm⁻¹ and nine tenths below 704, and the lowest three branches carry 54%. With tunnelling, the conductivity within such a grain is 0.98 W/(m K) along a, 0.93 along b and 1.07 along c. Tunnelling isn't calculated again for the mean values without four-phonon scattering and with one isotope of each element, but is held at 0.79 W/(m K).", "By the fitted force constants, the lowest optical mode at Γ is 71 cm⁻¹, with 62% of its kinetic energy on O (18% on O5 and 12% on O7) and 33% on W; and the lowest mode of the waves that double the cell, at the zone-boundary point q = (1, 0, 0), is 30 cm⁻¹, with 77% of its kinetic energy on O (23% on O2 and 13% on O8) and 21% on P (12% on P1). Under 40 cm⁻¹ the fit can be off by tens of cm⁻¹, and can hide a weak instability. A mode can be low because its atoms are heavy, so these shares needn't show which atom is held most loosely.", "At 600 K its phonons are strongly damped. Heat then also shifts their frequencies, which is left out, and can change the value by a third or more. The widths and the four-phonon share may be too high, and the conductivity too low, since the crystal has stiff bonds, with phonons up to 1331 cm⁻¹, and where such bonds swing, as in a molecular ion, this method can overstate four-phonon scattering.", "A separate calculation of its harmonic spectrum, by frozen waves, found no imaginary mode at its own wavevectors.", "The remaining notes are on the crystal's structure and ground state.", "The magnetic order is undecided, since the lowest states are too close to rank with confidence.", "The gap depends on the order: in r²SCAN+U and on the same k-points, another state, with opposed spins and no net moment, has a gap that is 0.17 eV wider."]}, "run_times": {"this_property": ["Drawing of randomly displaced supercells: 5 s on 4 vCPUs (AMD EPYC).", "r²SCAN+U single point, 146 runs (spin-polarised): from 8 s (78 atoms, 2 k-points) to 97 s (130 atoms, 2×2×2 k-mesh) on 16 vCPUs, summing to 48 min.", "PBEsol+U single point (26 atoms, 36 k-points, spin-polarised): 23 s on 4 vCPUs (AMD EPYC).", "PBEsol+U single point (26 atoms, 120 k-points, spin-polarised): 20 s on 16 vCPUs (AMD EPYC).", "PBEsol+U relaxation (26 atoms, 36 k-points, spin-polarised, 7 steps): 21 s on 16 vCPUs (AMD EPYC).", "PBEsol+U single point with band energies, 2 runs (26 atoms, 120 k-points, spin-polarised): 18 s (bands at 10 k-points) and 60 s (bands at 84 k-points) on 16 vCPUs (AMD EPYC).", "PBEsol+U DFPT permittivity and Born charges with their ground state (26 atoms, 30 k-points, further k-points of its own for the field's response, spin-polarised): 48 s on 16 vCPUs (AMD EPYC).", "phono3py and FourPhonon, phonon Boltzmann transport with three-phonon scattering and randomly sampled four-phonon processes, after a fit of force constants to given forces (26 atoms, 210 three-phonon q-points): 22 min on 16 vCPUs (AMD EPYC).", "Together these used 19 vCPU-hours."]}}